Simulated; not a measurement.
{"formula": "NaBa3Ir2O9", "space_group": "P6_3/mmc", "property": "orbital make-up of the electronic states", "method": {"name": "r²SCAN, with Löwdin's projections of the states", "program": "our DFT code", "known_error": "In our tests on 61 crystals, our DFT code and VASP agreed within 0.05 eV on a centre and 1 point on a share nine times in ten, but another choice of orbitals often changes a share by 10 to 60% of itself, and typically moves a centre by 0.1 eV, or by 0.3 for an early metal's d and 0.7 for a metal's p."}, "notes": ["Our DFT code projects the states on free atoms' orbitals, made orthogonal by Löwdin's method, and our own script averages over energy, so counts and shares are approximate.", "A shell's centre is the mean energy of the middle 80% of its filled states, over all its element's atoms, and its marks are the means around their 10% and 90% points. Its count includes its share of the bonds, so a formally empty shell has one too.", "What a shell has below the lowest energy that is counted, as in the 2s bands of N, O and F, is left out, so its count can be short.", "Energies are from the valence-band top, and states are counted down to −12 eV, or −17 for Ba 5p. A shell may have gaps between its marks, so its centre is a mean and needn't be a level. Weight in a distant band can pull a mark far out, and the centre too.", "The shares of the highest filled and the lowest empty state are means over any states that are degenerate with them. Those within 0.3 eV can differ, since a flatter band nearby can outweigh that state.", "The rest of the states lies in shells that aren't named, such as most elements' outer s, or in no orbital, as between the atoms. Most metals' empty p shells aren't projected on, so their neighbours' counts and shares take in part of that weight.", "The empty d shell of Ba is projected on for the shares, and not for the counts.", "The d shell of Ba is wide enough to take in part of the neighbours' states, so its weight in the filled states can be too high.", "These states are calculated without spin–orbit coupling, which would split Ba 5p and Ir 5d, and could mix or swap the make-up of the band edges.", "The remaining notes are on the crystal's structure and ground state.", "The ground state's two gaps alone don't show whether spin–orbit coupling has inverted the bands.", "With spin–orbit coupling a gap in r²SCAN is usually too narrow, unless the bands are inverted, so it needn't be nearer the real one than the gap without.", "The magnetic orders were compared without spin–orbit coupling, which is strong on Ir, and can change which is lowest.", "r²SCAN can choose the wrong magnetic order, or give one to a crystal that really has none."], "caution": "The crystal's structure or ground state is in some doubt; see the notes after the results.", "structure": {"cell": {"a": 5.9, "c": 14.39}, "sites": [["Na", "2a", 0, 0, 0], ["Ba", "2b", 0, 0, 0.25], ["Ba", "4f", "1/3", "2/3", 0.0888], ["Ir", "4f", "1/3", "2/3", 0.6594], ["O", "6h", 0.5111, 0.0222, 0.25], ["O", "12k", 0.1784, 0.3568, 0.5894]], "relaxed_in": "r²SCAN", "starting_structure": "a calculated one from the Materials Project"}, "values": {"filled_shells": {"Ba 5p": {"electrons_per_atom": 5.9, "centre_eV": -11.97, "lower_mark_eV": -12.2, "upper_mark_eV": -11.3}, "Ir 5d": {"electrons_per_atom": 6.2, "centre_eV": -5.21, "lower_mark_eV": -7.1, "upper_mark_eV": -0.6}, "O 2p": {"electrons_per_atom": 5.0, "centre_eV": -3.37, "lower_mark_eV": -6.4, "upper_mark_eV": -1.3}}, "shares_within_0.3_eV_of_the_valence_band_top_percent": {"O 2p": 50, "Ir 5d": 44, "Ba 5d": 4, "the rest": 3}, "shares_within_0.3_eV_of_the_conduction_band_bottom_percent": {"Ir 5d": 51, "O 2p": 42, "Ba 5d": 5, "the rest": 2}, "shares_of_the_highest_filled_state_percent": {"O 2p": 62, "Ir 5d": 34, "Ba 5d": 3, "the rest": 2}, "shares_of_the_lowest_empty_state_percent": {"Ir 5d": 53, "O 2p": 39, "Ba 5d": 5, "the rest": 2}}, "ground_state": {"method": "r²SCAN", "program": "our DFT code", "energy_above_hull_meV_per_atom": 0, "magnetic_order": "antiferromagnetic"}, "notes_on_the_results": {"notes": ["The highest energy at which Ba 5p holds most of the states is −11.67 eV, and the next band begins 4.00 eV above that.", "The remaining notes are on the crystal's structure and ground state.", "The crystal's relaxation began in space group C2/c with 30 atoms in the primitive cell, and ended within 0.03 Å of the higher symmetry of space group P6_3/mmc.", "Against the structure on which the magnetic orders were first compared, the lowest one's relaxation shifts atoms by up to 0.06 Å.", "Without a U, the gap in r²SCAN of a compound with moments on an open d shell can be several times too narrow."]}, "run_times": {"this_property": ["Our DFT code, r²SCAN single point with density of states, 2 runs (30 atoms, 108 k-points, 484-point k-mesh for the density of states, spin-polarised): 3.6 to 5.9 min each on 16 vCPUs (AMD EPYC).", "Of these, the runs added for the analysis of the shells (methods run: r²SCAN) used 58 vCPU-minutes.", "Of these, the runs added for the analysis of the band edges (methods run: r²SCAN) used 95 vCPU-minutes.", "A calculation may also rest on runs that weren't added for it."]}}